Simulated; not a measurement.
{"formula": "NaSrAuSe2", "space_group": "P2/c", "property": "band gap", "method": {"name": "HSE06, without phonons or spin–orbit coupling, but for the values that name the coupling", "program": "dft", "known_error": "In our tests on 150 semiconductors to which it gave 1 to 4 eV, HSE06 missed the measured gap by 0.3 eV on average, and was up to about 1 eV too narrow in ionic ones."}, "notes": ["The change that spin–orbit coupling makes to the gap is from HSE06 made self-consistent with it.", "In our tests on 16 gaps under 4 eV, HSE06 with the coupling was 0.2 eV narrower than measured on average, and it can be 1 eV narrower in an ionic crystal.", "Coordinates of k are in the reciprocal axes of the conventional cell."], "values": {"band_gap_eV": 2.97, "gap_type": "indirect", "valence_top_at": "zone-boundary point k = (0.5, 0, 0)", "conduction_bottom_at": "Γ", "least_direct_gap_eV": 3.33, "least_direct_gap_at": "zone-boundary point k = (0.5, 0, 0)", "band_gap_with_spin_orbit_eV": 2.84, "least_direct_gap_with_spin_orbit_eV": 3.18}, "structure": {"cell": {"a": 7.238, "b": 4.809, "c": 7.946, "beta": 103.19}, "sites": [["Na", "2e", 0, 0.4721, 0.25], ["Sr", "2f", 0.5, 0.7992, 0.25], ["Au", "2a", 0, 0, 0], ["Se", "4g", 0.2807, 0.2903, 0.0393]], "relaxed_in": "r²SCAN+rVV10", "starting_structure": "a calculated one from the Alexandria database"}, "ground_state": {"method": "r²SCAN+rVV10", "program": "dft", "energy_above_hull_meV_per_atom": 30, "band_gap_eV": 2.45, "band_gap_with_spin_orbit_eV": 2.31, "magnetic_order": "none"}, "run_times": {"this_property": ["HSE06 single point with band energies, 2 runs (10 atoms): 6 s (18 k-points, bands at 1 k-point) and 14 s (50 k-points, bands at 8 k-points) on 16 vCPUs (AMD EPYC).", "HSE06+SOC single point with band energies (10 atoms, 18 k-points, bands at 1 k-point): 42 s on 16 vCPUs (AMD EPYC).", "Together these used 17 vCPU-minutes."]}}